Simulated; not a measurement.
{"formula": "Y4Zr3O12", "space_group": "P1", "property": "lattice thermal conductivity", "of": {"temperature_K": 600}, "method": {"name": "the phonons' Boltzmann equation with three-phonon, four-phonon and isotope scattering, and wave-like tunnelling between branches, on forces from r²SCAN", "program": "The DFT code, phono3py 4.13 and FourPhonon 1.3, with our own scripts for the force constants", "known_error": "In our test of r²SCAN near 300 K on 7 crystals with such strongly damped phonons, it was typically a factor of 1.4 from the measured value, and mostly too low."}, "notes": ["The crystal is taken as perfectly ordered, and any mixing of its elements on one kind of site, as in a solid solution, would usually lower the conductivity, and greatly if their masses differ widely.", "The conductivity is a mean over directions, for the perfect lattice as it is at 0 K, whether or not that survives to this temperature.", "The force constants were fitted to the forces in 296 randomly displaced supercells, with Born charges found by perturbation theory with r²SCAN.", "The strongest bonds set the cubic forces' share, which says little of a loosely held atom.", "The carriers' medians are weighted by the heat that each mode carries, and that of the free path needn't be the product of the other two. These medians follow whichever modes still carry the heat, so more scattering can raise them.", "Branches are counted from the lowest at each wavevector.", "The phonons' mesh has 343 wavevectors, and a listed mode's share of the heat is that of all its equivalent wavevectors together. The modes nearest Γ also stand for the longer waves that the mesh misses, so their shares, and those of the lowest frequencies, depend on the mesh. The four-phonon rates are sampled at random, so the lifetime and share of a mode that is scattered mostly that way can be far off.", "Tunnelling between branches is in the conductivity, and is left out of the shares of the heat and of the medians.", "An element's sites are numbered in the order in which the structure lists them.", "Wavevectors q are in the reciprocal axes of the conventional cell.", "The remaining notes are on the crystal's structure and ground state.", "The gap in r²SCAN is typically 20 to 30% too narrow, by our tests."], "caution": "Some of these results are doubtful; see the notes after them.", "structure": {"cell": {"a": 6.373, "b": 6.394, "c": 6.392, "alpha": 98.85, "beta": 99.26, "gamma": 99.69}, "sites": [["Y", "1a", 0, 0, 0], ["Y", "1a", 0.0912, 0.2527, 0.5551], ["Y", "1a", 0.3928, 0.7812, 0.7246], ["Y", "1a", 0.5581, 0.0796, 0.2558], ["Zr", "1a", 0.3122, 0.5295, 0.1651], ["Zr", "1a", 0.7021, 0.3934, 0.8627], ["Zr", "1a", 0.8401, 0.7004, 0.4696], ["O", "1a", 0.0188, 0.3544, 0.954], ["O", "1a", 0.106, 0.9509, 0.679], ["O", "1a", 0.1141, 0.5733, 0.4223], ["O", "1a", 0.2724, 0.2283, 0.2738], ["O", "1a", 0.2769, 0.8077, 0.0493], ["O", "1a", 0.3815, 0.4461, 0.8044], ["O", "1a", 0.5209, 0.783, 0.4239], ["O", "1a", 0.6262, 0.0795, 0.9188], ["O", "1a", 0.6447, 0.4837, 0.1815], ["O", "1a", 0.7534, 0.3165, 0.5493], ["O", "1a", 0.7715, 0.7043, 0.7838], ["O", "1a", 0.8764, 0.9546, 0.2981]], "relaxed_in": "r²SCAN", "starting_structure": "a calculated one from the Materials Project"}, "values": {"conductivity_W_per_m_K": 2.0, "conductivity_by_axis_W_per_m_K": {"a": 2.1, "b": 1.8, "c": 1.9}, "principal_conductivities_W_per_m_K": [1.8, 1.9, 2.3], "isotopically_pure_conductivity_W_per_m_K": 2.0, "conductivity_in_100_nm_grains_W_per_m_K": 1.8, "conductivity_by_axis_within_one_100_nm_grain_W_per_m_K": {"a": 1.9, "b": 1.7, "c": 1.7}, "frequency_below_which_heat_is_carried_in_100_nm_grains_cm-1": {"50%": 66, "90%": 252}, "percent_of_heat_by_the_lowest_three_branches_in_100_nm_grains": 73, "lattice_thermal_diffusivity_mm2_per_s": 0.67, "isochoric_heat_capacity_MJ_per_m3_K": 2.96, "heat_carriers": {"median_free_path_nm": 12, "median_speed_km_per_s": 3.8, "median_lifetime_ps": 2.6, "percent_of_heat_capacity_that_carries_half_the_heat": 0.28}, "frequency_below_which_heat_is_carried_cm-1": {"50%": 59, "90%": 211}, "percent_of_heat_by_frequency_cm-1": {"0 to 50": 37, "50 to 100": 39, "100 to 150": 7, "150 to 200": 6, "200 to 250": 2, "250 to 300": 2, "300 to 350": 2, "over 350": 5}, "percent_of_heat_by_branch": {"1": 20, "2": 39, "3": 18, "4": 1, "5": 1, "6": 1, "7 to 57": 19}, "modes_that_carry_the_most_heat": [{"branch": 3, "at": "q = (1/7, 0, 0)", "equivalent_wavevectors": 2, "frequency_cm-1": 57, "speed_km_per_s": 7.1, "lifetime_ps": 6.3, "percent_of_heat": 5.3}, {"branch": 2, "at": "q = (0, 1/7, 0)", "equivalent_wavevectors": 2, "frequency_cm-1": 31, "speed_km_per_s": 4.0, "lifetime_ps": 18, "percent_of_heat": 4.8}, {"branch": 2, "at": "q = (1/7, 0, 0)", "equivalent_wavevectors": 2, "frequency_cm-1": 32, "speed_km_per_s": 4.0, "lifetime_ps": 17, "percent_of_heat": 4.4}, {"branch": 1, "at": "q = (0, 0, 1/7)", "equivalent_wavevectors": 2, "frequency_cm-1": 30, "speed_km_per_s": 4.0, "lifetime_ps": 15, "percent_of_heat": 4.0}, {"branch": 1, "at": "q = (1/7, 0, 0)", "equivalent_wavevectors": 2, "frequency_cm-1": 30, "speed_km_per_s": 4.0, "lifetime_ps": 12, "percent_of_heat": 3.2}, {"branch": 2, "at": "q = (0, 1/7, −1/7)", "equivalent_wavevectors": 2, "frequency_cm-1": 39, "speed_km_per_s": 3.9, "lifetime_ps": 13, "percent_of_heat": 3.1}, {"branch": 2, "at": "q = (1/7, −1/7, 0)", "equivalent_wavevectors": 2, "frequency_cm-1": 40, "speed_km_per_s": 3.9, "lifetime_ps": 11, "percent_of_heat": 2.7}, {"branch": 2, "at": "q = (0, 0, 1/7)", "equivalent_wavevectors": 2, "frequency_cm-1": 31, "speed_km_per_s": 3.9, "lifetime_ps": 9.8, "percent_of_heat": 2.5}], "heat_capacity_weighted_anharmonic_linewidth_percent_of_frequency": 7.0, "cubic_forces_at_classical_thermal_displacements_percent_of_harmonic": 19, "four_phonon_percent_of_heat_carrying_phonons_scattering": 21, "tunnelling_percent_of_conductivity": 47}, "ground_state": {"method": "r²SCAN", "program": "dft", "energy_above_hull_meV_per_atom": 7, "magnetic_order": "none"}, "notes_on_the_results": {"notes": ["The direction of the lowest principal value lies 34° from b.", "The conductivity would be 17% higher without four-phonon scattering, and unchanged in the relaxation-time approximation.", "Our own correction for the longest sound waves, which phono3py's mesh samples poorly, gives 11% of the conductivity.", "The grains' walls are taken to scatter every phonon. The conductivity in grains includes 0.92 W/(m K) of tunnelling, which was calculated again with the walls' scattering added to the modes' widths. The values by axis within one grain include tunnelling.", "Tunnelling isn't calculated again for the mean values without four-phonon scattering and with one isotope of each element, but is held at 0.92 W/(m K).", "By the fitted force constants, the lowest optical mode at Γ is 108 cm⁻¹, with 45% of its kinetic energy on Zr (22% on Zr1 and 20% on Zr3), 32% on Y (16% on Y2 and 14% on Y4) and 23% on O (12% on O10); and the lowest mode of the waves that double the cell, at q = (1/2, 1/2, 0), is 65 cm⁻¹, with 43% of its kinetic energy on Y (20% on Y4 and 14% on Y2), 28% on Zr (19% on Zr3) and 28% on O. A mode can be low because its atoms are heavy, so these shares needn't show which atom is held most loosely.", "At 600 K its phonons are strongly damped. Heat then also shifts their frequencies, which is left out, and can change the value by a third or more.", "A separate calculation of its harmonic spectrum, by frozen waves, found no imaginary mode at its own wavevectors.", "The remaining notes are on the crystal's structure and ground state.", "The crystal lies 7 meV per atom above another structure of this formula, one from the Materials Project in space group P-1."]}, "run_times": {"this_property": ["Drawing of randomly displaced supercells: 8 s on 4 vCPUs (AMD EPYC).", "r²SCAN single point, 192 runs: from 5 s (57 atoms, 2×2×2 k-mesh) to 38 s (95 atoms, 4 k-points) on 16 vCPUs, summing to 34 min.", "r²SCAN single point, 108 runs: from 12 s (57 atoms, 4 k-points) to 22 s (95 atoms, 2 k-points) on 4 vCPUs, summing to 28 min.", "r²SCAN DFPT permittivity and Born charges with their ground state (19 atoms, 48 k-points, further k-points of its own for the field's response): 31 s on 16 vCPUs (Intel Xeon).", "phono3py and FourPhonon, phonon Boltzmann transport with three-phonon scattering and randomly sampled four-phonon processes, after a fit of force constants to given forces (19 atoms, 343 three-phonon q-points): 43 min on 32 vCPUs (Intel Xeon).", "Together these used 34 vCPU-hours."]}}